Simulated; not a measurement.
{"formula": "Hf2FePd9", "space_group": "P4/mmm", "property": "magnetic ground state among collinear orders", "method": {"name": "r²SCAN", "program": "dft", "known_error": "On metals of V to Ni other than oxides and halides in our tests, it told rightly whether a magnet has a net moment or is an antiferromagnet in 82 of 96, made strong magnets' net moments 14% too large on average, and gave moments to 13 of 22 that have no magnetic order. Its competing phases and elements may have used any of our builds. Put on one zero, their energies agreed within 0.13 meV per atom in nine of ten, but about one magnetic run in fifty ended in another state."}, "notes": ["The moments are spins alone, and a site's is that within a sphere whose radius is about 0.4 of its atom's shortest bond.", "A label such as Pd4 counts that element's sites, in the structure's order.", "The values with spin–orbit coupling rest on a further run, with no atom moved and the spins started along c. All the others leave it out.", "Plain r²SCAN's moments in the antiferromagnetic metals that we tested were about right where the measured ones are large, but 1 to 2 μB too high where those are about 2 μB or less. Plain r²SCAN also gives moments, small or large, to many metals that have no magnetic order."], "caution": "Some of these results are doubtful; see the notes after them.", "structure": {"cell": {"a": 3.951, "c": 11.793}, "sites": [["Hf", "2g", 0, 0, 0.3272], ["Fe", "1a", 0, 0, 0], ["Pd", "1c", 0.5, 0.5, 0], ["Pd", "2e", 0, 0.5, 0.5], ["Pd", "2h", 0.5, 0.5, 0.3318], ["Pd", "4i", 0, 0.5, 0.1625]], "relaxed_in": "r²SCAN", "starting_structure": "a calculated one from the Alexandria database"}, "values": {"magnetic_order": "antiferromagnetic", "kind_of_order_is_decided_in_this_method": true, "net_moment_μB_per_formula_unit": 0.0, "site_moments_μB": {"Fe": [3.66, -3.66], "Pd4": [0.06, -0.06, 0.0]}, "with_spin_orbit": {"sizes_of_spin_moments_μB": {"Fe": 3.66}}, "without_it_on_the_same_k_points": {"sizes_of_spin_moments_μB": {"Fe": 3.66}}, "list_of_orders": [{"order": "the ground state's order (spins opposed in half of the Fe–Fe pairs at 3.95 Å and all at 11.79 Å)", "energy_meV_per_magnetic_atom": -36}, {"order": "spins opposed in half of the Fe–Fe pairs at 3.95 Å and none at 11.79 Å", "energy_meV_per_magnetic_atom": -35}, {"order": "spins opposed in none of the Fe–Fe pairs at 3.95 Å and all at 11.79 Å", "energy_meV_per_magnetic_atom": -12.3}, {"order": "parallel spins", "energy_meV_per_magnetic_atom": 0}, {"order": "spins opposed in all of the Fe–Fe pairs at 3.95 Å and all at 11.79 Å", "energy_meV_per_magnetic_atom": 11.2}]}, "ground_state": {"method": "r²SCAN", "program": "dft", "energy_above_hull_meV_per_atom": 0}, "notes_on_the_results": {"notes": ["By their coarse meshes of k-points, the list's energies can be several meV off.", "Spins are opposed in half of the Fe–Fe pairs at 3.95 Å and in all at 5.59 Å. The spins form alternating (101) layers, 3.7 Å apart.", "This is the lowest state found from seven collinear starts. The list's distances and energies, per Fe, are from rougher runs with fewer k-points, on the structure relaxed from parallel spins. With the two compared states relaxed and with the full k-points, this state lies 41 meV per Fe below parallel spins. The list leaves out further states, from +19.1 up."]}}